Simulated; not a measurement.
{"formula": "K2ZnCr2O8·2H2O", "space_group": "C2/c", "property": "Bader charges", "method": {"name": "r²SCAN, with Bader's analysis of the density", "program": "our DFT code", "known_error": "In our tests on over 100 crystals, our DFT code's and VASP's mean charges of an element differed by 0.01 e in the median, and by about 0.3 e at most, in perchlorates, where our DFT code's match a calculation with all the electrons."}, "notes": ["Sites are numbered by element in the order of the structure's list, and are given only where an element's atoms differ by 0.05 e or more.", "A Bader charge is not an oxidation state: in a salt it's usually smaller, and in an alloy it also counts how the atoms share the space.", "Our own script averages the atoms' charges, and gives any maximum of the density on a bond between two like atoms of a non-metal or metalloid to those atoms.", "The remaining notes are on the crystal's structure and ground state.", "In a chromate or an alkali metal's vanadate, the gap in r²SCAN can be too wide, as four were by 15 to 23% in our tests."], "values": {"mean_charges_e": {"K": 0.89, "Zn": 1.46, "Cr": 2.19, "O": -1.01, "H": 0.63}, "charges_of_unlike_sites_e": {"O1": -0.97, "O2": -1.01, "O3": -1.23, "O4": -0.92, "O5": -0.93}, "mean_basin_volumes_Å3": {"K": 18.9, "Zn": 8.7, "Cr": 7.2, "O": 16.3, "H": 1.8}}, "structure": {"cell": {"a": 14.933, "b": 5.625, "c": 12.317, "beta": 116.87}, "sites": [["K", "8f", 0.1338, 0.1709, 0.0497], ["Zn", "4e", 0, 0.1486, 0.25], ["Cr", "8f", 0.1117, 0.3484, 0.7118], ["O", "8f", 0.0373, 0.4187, 0.1589], ["O", "8f", 0.0457, 0.0982, 0.6626], ["O", "8f", 0.1465, 0.1709, 0.3946], ["O", "8f", 0.1646, 0.3552, 0.86], ["O", "8f", 0.1973, 0.3623, 0.6645], ["H", "8f", 0.1545, 0.3432, 0.4065], ["H", "8f", 0.1979, 0.1312, 0.3685]], "relaxed_in": "r²SCAN", "starting_structure": "a calculated one from the Materials Project"}, "ground_state": {"method": "r²SCAN", "program": "our DFT code", "energy_above_hull_meV_per_atom": 0, "magnetic_order": "none"}, "run_times": {"this_property": ["Our DFT code, r²SCAN single point with Bader charges (38 atoms, 108 k-points): 41 s on 16 vCPUs (AMD EPYC)."]}}